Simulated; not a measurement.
{"formula": "BaSrCaMoO6", "space_group": "F-43m", "property": "second-order optical susceptibility", "method": {"name": "r²SCAN perturbation theory to third order, for the electrons at low frequency with the ions held", "program": "The DFT code, with our own scripts for the figures over directions", "known_error": "In our tests on 17 crystals with gaps over 1.5 eV in r²SCAN, a main entry was typically 15% from the one measured with infrared light and at worst 3 times it, in NaNO₂, and small entries were far rougher."}, "notes": ["The response has local fields but no excitons, and keeps r²SCAN's own gap, which is about 2.5 eV on its k-mesh, though a mesh can miss the band edges.", "d is half of χ⁽²⁾, in Voigt's notation with x, y and z along a, b and c. Symmetry, and Kleinman's at low frequency, gives the entries that aren't listed, and all change sign in the inverted crystal.", "A powder's d is Kurtz and Perry's root mean square over orientations, which ignores phase matching. The largest d is a size, without its sign.", "Miller's ratio is the powder's d over the cube of the mean linear susceptibility.", "A direction in square brackets is a lattice vector's.", "The remaining notes are on the crystal's structure and ground state.", "The gap in r²SCAN is typically 20 to 30% too narrow, by our tests."], "caution": "Some of these results are doubtful; see the notes after them.", "values": {"powder_d_pm_per_V": 0.45, "largest_d_with_pump_and_harmonic_polarised_alike_pm_per_V": 0.61, "light_polarised_for_that_d": "along [111]", "d_pm_per_V": {"d14": -0.53}, "refractive_index": 2.09, "miller_ratio_pm_per_V": 0.012}, "structure": {"cell": {"a": 8.322}, "sites": [["Ba", "4a", 0, 0, 0], ["Sr", "4b", 0.5, 0.5, 0.5], ["Ca", "4c", 0.25, 0.25, 0.25], ["Mo", "4d", 0.75, 0.75, 0.75], ["O", "24g", 0.5201, 0.25, 0.25]], "relaxed_in": "r²SCAN", "starting_structure": "a calculated one from the Materials Project"}, "ground_state": {"method": "r²SCAN", "program": "dft", "energy_above_hull_meV_per_atom": 37, "magnetic_order": "none"}, "notes_on_the_results": {"notes": ["A vibration at Γ is imaginary, at 153i cm⁻¹, so in r²SCAN the crystal would distort, unless zero-point motion or heat holds it. The values are for the structure as it stands."]}, "run_times": {"this_property": ["r²SCAN DFPT Raman tensors and χ⁽²⁾ with their ground state (10 atoms, 4×4×4 k-mesh, further k-points of its own for the field's response): 25 s on 16 vCPUs (Intel Xeon)."]}}